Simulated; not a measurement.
{"formula": "NbPt", "space_group": "Pmma", "property": "a calculation that gave no result", "of": {"calculation": "the phonons' Boltzmann equation", "settings": {"functional": "r2SCAN", "temperature": 300, "grain": 100}}, "method": {"name": "the phonons' Boltzmann equation, for the crystal as relaxed in r²SCAN", "program": "dft"}, "notes": ["The remaining notes are on the crystal's structure and ground state.", "A real form can lie above another if it is made at high pressure or temperature. DFT can also misrank two forms, as r²SCAN puts rutile above anatase, and hcp Co above bcc."], "caution": "The crystal's structure or ground state is in some doubt; see the notes after the results.", "structure": {"cell": {"a": 4.655, "b": 2.785, "c": 5.028}, "sites": [["Nb", "2e", 0.25, 0, 0.1795], ["Pt", "2f", 0.25, 0.5, 0.6728]], "relaxed_in": "r²SCAN", "starting_structure": "a calculated one from the Materials Project"}, "ground_state": {"method": "r²SCAN", "program": "dft", "energy_above_hull_meV_per_atom": 18, "magnetic_order": "antiferromagnetic"}, "notes_on_the_results": {"notes": ["The conductivity isn't settled, since in 2 of the first 2 pairs of displaced supercells the electrons settled with other magnetic moments than the crystal's at rest. The supercells have other k-points and another smearing than the ground state, which can change a metal's moments too.", "The remaining notes are on the crystal's structure and ground state.", "The crystal lies 18 meV per atom above another structure of this formula, one built by analogy with a form of VPt, in space group P4/mmm.", "DFT often gives a metal weak moments that the real one lacks, so this one's may not be real."]}, "run_times": {"this_calculation": ["Drawing of randomly displaced supercells: 1 s on 4 vCPUs (AMD EPYC).", "r²SCAN single point, 4 runs (spin-polarised): from 86 s (24 atoms, 48 k-points) to 6.3 min (40 atoms, 36 k-points) on 16 vCPUs (AMD EPYC), summing to 15 min.", "Together these used 4.1 vCPU-hours."]}}